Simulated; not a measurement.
{"formula": "HfPdSn", "space_group": "F-43m", "property": "Seebeck coefficient against doping and temperature", "of": {"carriers": "holes"}, "method": {"name": "Boltzmann equation at a constant relaxation time, on HSE06's bands with spin–orbit coupling, as our own script fitted them to its levels and r²SCAN's", "program": "The DFT code and BoltzTraP2 26.3.1", "known_error": "In our tests on 16 doped crystals with gaps under 1 eV in r²SCAN, it missed 66 measured coefficients by 20 μV/K in the median, and nine in ten by under 70."}, "notes": ["BoltzTraP2 interpolated the bands from 171 k-points that symmetry leaves distinct, and misses further points near the edges by about 2 meV.", "In an intermetallic compound of a transition metal, HSE06 can make the gap far too wide.", "The undoped values hang on the gap, and the coefficient above all on the assumption that electrons and holes have the same relaxation time. At 300 K they hold only for a perfect crystal, since a real one's defects can outnumber so few carriers. At 300 K the coefficient can be tens of μV/K off, since the sums count no state over 18 kT from the Fermi level.", "Each mass is that of one parabolic band with as many holes and the same conductivity or Seebeck coefficient. Those are of the holes alone, and count the undoped crystal's own among them.", "While one sign of carrier conducts, the coefficient depends on how the relaxation time changes with energy, and not on its length. The second set of values has scattering in proportion to the density of states, which in doped crystals missed measurements by more, nearly always falling short, and sometimes had the wrong sign.", "The highest power factor is sought among the dopings of 10¹⁷ to 10²¹ per cm³ that give the coefficient the carriers' own sign, and leave the Fermi level within 0.5 eV of the gap.", "Doping only moves the Fermi level in the static crystal's bands, which is crude at 10²¹ per cm³. Phonon drag and polarons are left out, and whether the crystal can be so doped or so heated isn't calculated.", "The remaining notes are on the crystal's structure and ground state.", "In an intermetallic compound, boride, carbide or silicide of a transition metal, the gap in r²SCAN can be too wide as well as too narrow."], "caution": "Some of these results are doubtful; see the notes after them.", "values": {"net_doping_per_cm3": [1e+18, 1e+19, 1e+20, 1e+21], "seebeck_coefficient_microvolt_per_K": {"300 K": [567, 369, 180, 46], "600 K": [341, 446, 257, 88], "900 K": [-22, 232, 298, 123]}, "seebeck_coefficient_with_scattering_by_density_of_states_microvolt_per_K": {"300 K": [530, 334, 149, 31], "600 K": [214, 407, 222, 59], "900 K": [-104, 140, 257, 86]}, "conductivity_over_relaxation_time_1e18_per_ohm_m_s": {"300 K": [0.044, 0.44, 4.3, 44], "600 K": [0.069, 0.44, 4.3, 43], "900 K": [0.62, 0.73, 4.3, 42]}, "undoped_seebeck_coefficient_microvolt_per_K": {"300 K": -175, "600 K": -85, "900 K": -56}, "undoped_seebeck_coefficient_with_scattering_by_density_of_states_microvolt_per_K": {"300 K": -434, "600 K": -205, "900 K": -132}, "undoped_conductivity_over_relaxation_time_1e18_per_ohm_m_s": {"300 K": 8.8e-05, "600 K": 0.057, "900 K": 0.62}, "undoped_carriers_of_each_sign_per_cm3": {"300 K": 830000000000000.0, "600 K": 5.5e+17, "900 K": 6.2e+18}, "fermi_level_below_the_valence_band_top_eV": {"300 K": [-0.11, -0.05, 0.03, 0.21], "600 K": [-0.26, -0.15, -0.02, 0.2], "900 K": [-0.3, -0.24, -0.08, 0.18]}, "conductivity_mass_in_electron_masses": {"300 K": [0.65, 0.65, 0.65, 0.64], "600 K": [0.65, 0.65, 0.65, 0.66], "900 K": [0.66, 0.66, 0.66, 0.68]}, "seebeck_mass_in_electron_masses": {"300 K": [1.8, 1.8, 1.7, 1.6], "600 K": [1.7, 1.7, 1.7, 1.5], "900 K": [1.6, 1.6, 1.6, 1.6]}, "highest_power_factor_over_relaxation_time_1e10_W_per_m_K2_s": {"300 K": 15, "600 K": 38, "900 K": 64}, "doping_at_that_power_factor_per_cm3": {"300 K": 2e+20, "600 K": 4e+20, "900 K": 7e+20}, "seebeck_coefficient_at_that_power_factor_microvolt_per_K": {"300 K": 136, "600 K": 143, "900 K": 150}, "gap_of_these_bands_eV": 0.57}, "structure": {"cell": {"a": 6.323}, "sites": [["Hf", "4a", 0, 0, 0], ["Pd", "4c", 0.25, 0.25, 0.25], ["Sn", "4b", 0.5, 0.5, 0.5]], "relaxed_in": "r²SCAN", "starting_structure": "a measured one from the Crystallography Open Database"}, "ground_state": {"method": "r²SCAN", "program": "dft", "energy_above_hull_meV_per_atom": 0, "magnetic_order": "none"}, "notes_on_the_results": {"notes": ["The bands are r²SCAN's, corrected by a fit to HSE06's own levels at 50 k-points. Near the edges the fit misses a point that is left out of it by about 3 meV, on average.", "The bands have a gap of 0.57 eV, against a gap of 0.47 eV in r²SCAN with spin–orbit coupling.", "Within 0.3 eV of their top, the valence bands have maxima at Γ (one valley, shared by 3 bands).", "The undoped crystal's own electrons and holes change the coefficient by 10 μV/K or more up to 10¹⁸ per cm³ at 600 K and up to 10¹⁹ at 900 K, and the second set's often at heavier doping and lower temperature too. Those values, of which some even have their sign reversed, hang on the gap, and on giving electrons and holes the same relaxation time."]}, "run_times": {"this_property": ["r²SCAN+SOC single point with band energies, 7 runs (3 atoms, 7×7×7 k-mesh): from 9 s (bands at 10 k-points) to 24 s (bands at 87 k-points) on 4 vCPUs (AMD EPYC), summing to 1.8 min.", "Gaussian-process model of a hybrid's correction to the bands, 3 runs: 1 to 2 s each on 4 vCPUs (AMD EPYC), summing to 4 s.", "HSE06+SOC single point with band energies, 2 runs (3 atoms, 5×5×5 k-mesh, light settings): 51 s (bands at 18 k-points) and 70 s (bands at 22 k-points) on 16 vCPUs (AMD EPYC).", "BoltzTraP2, band interpolation and Boltzmann transport (3 atoms, 8 bands, 171 irreducible k-points): 25 s on 4 vCPUs (AMD EPYC).", "BoltzTraP2, band interpolation and search for valleys (3 atoms, 8 bands, 171 irreducible k-points): 39 s on 4 vCPUs (AMD EPYC).", "Together these used 44 vCPU-minutes."]}}